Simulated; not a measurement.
{"formula": "DySCl", "space_group": "P2_1/c", "property": "infrared spectrum", "method": {"name": "r²SCAN, from the harmonic vibrations at Γ and the Born charges", "program": "our DFT code", "known_error": "In our tests of r²SCAN on 200 measured infrared and Raman lines of 41 crystals, half of the frequencies were within 1.6% and nine in ten within 7%, soft ones worst, but no intensity was compared with a measurement; none of those tests used our PAW files with 4f in the core."}, "notes": ["By symmetry, the optical modes are 9Ag + 9Bg, seen in Raman spectra alone; and 8Au + 7Bu, seen in infrared spectra alone.", "Only a few kinds of bond are examined in naming a mode's motion, so it may also stretch others.", "The lines are at their harmonic, transverse frequencies. Stability away from Γ wasn't calculated. Intensities are areas, averaged over directions and for a mole of the formula as it's written. A relative one has the largest as 100, and is null where symmetry forbids the line. Brackets give the direction of the field that is absorbed. Only the main shares of the kinetic energy are given.", "The remaining notes are on the crystal's structure and ground state.", "Dy is calculated as trivalent, with its 4f electrons held in the core, so their moment and levels are left out. Its PAW file is pslibrary's, regenerated with an added f projector that was set by agreement with VASP.", "The gap in r²SCAN is usually too narrow, but the 4f levels that are left out, above all Pr's and Tb's, can really lie inside a wide gap, and make the real one narrower still."], "caution": "Some of these results are doubtful; see the notes after them.", "values": {"infrared_active_lines": 15, "strongest_line_cm-1": 238, "its_intensity_km_per_mol": 258, "total_intensity_km_per_mol": 982, "highest_polar_longitudinal_frequency_cm-1": 352, "lines": [{"frequency_cm-1": 45, "symmetry": "Ag", "relative_intensity": null, "raman_active": true, "kinetic_energy": "Cl 97%"}, {"frequency_cm-1": 79, "symmetry": "Ag", "relative_intensity": null, "raman_active": true, "kinetic_energy": "Dy 92%"}, {"frequency_cm-1": 81, "symmetry": "Ag", "relative_intensity": null, "raman_active": true, "kinetic_energy": "Dy 89%"}, {"frequency_cm-1": 87, "symmetry": "Au (∥ b)", "relative_intensity": 0, "raman_active": false, "kinetic_energy": "Dy 90%"}, {"frequency_cm-1": 89, "symmetry": "Bg", "relative_intensity": null, "raman_active": true, "kinetic_energy": "Dy 94%"}, {"frequency_cm-1": 89, "symmetry": "Au (∥ b)", "relative_intensity": 5, "raman_active": false, "kinetic_energy": "Cl 83%"}, {"frequency_cm-1": 92, "symmetry": "Bu (⊥ b)", "relative_intensity": 8, "raman_active": false, "kinetic_energy": "Cl 87%"}, {"frequency_cm-1": 93, "symmetry": "Bg", "relative_intensity": null, "raman_active": true, "kinetic_energy": "Dy 95%"}, {"frequency_cm-1": 103, "symmetry": "Au (∥ b)", "relative_intensity": 3, "raman_active": false, "kinetic_energy": "Dy 90%"}, {"frequency_cm-1": 122, "symmetry": "Bg", "relative_intensity": null, "raman_active": true, "kinetic_energy": "Cl 97%"}, {"frequency_cm-1": 134, "symmetry": "Ag", "relative_intensity": null, "raman_active": true, "kinetic_energy": "Dy 73%, Cl 19%"}, {"frequency_cm-1": 149, "symmetry": "Bg", "relative_intensity": null, "raman_active": true, "kinetic_energy": "Dy 95%"}, {"frequency_cm-1": 155, "symmetry": "Bu (⊥ b)", "relative_intensity": 11, "raman_active": false, "kinetic_energy": "Dy 68%, Cl 32%"}, {"frequency_cm-1": 166, "symmetry": "Bu (⊥ b)", "relative_intensity": 23, "raman_active": false, "kinetic_energy": "Cl 56%, Dy 40%", "motion": "stretches Dy–Cl"}, {"frequency_cm-1": 173, "symmetry": "Au (∥ b)", "relative_intensity": 23, "raman_active": false, "kinetic_energy": "Cl 73%, S 16%", "motion": "stretches Dy–Cl"}, {"frequency_cm-1": 176, "symmetry": "Ag", "relative_intensity": null, "raman_active": true, "kinetic_energy": "Cl 65%, Dy 28%", "motion": "stretches Dy–Cl"}, {"frequency_cm-1": 189, "symmetry": "Au (∥ b)", "relative_intensity": 3, "raman_active": false, "kinetic_energy": "Cl 72%, S 26%", "motion": "stretches Dy–Cl"}, {"frequency_cm-1": 190, "symmetry": "Bg", "relative_intensity": null, "raman_active": true, "kinetic_energy": "Cl 85%", "motion": "stretches Dy–Cl"}, {"frequency_cm-1": 194, "symmetry": "Bu (⊥ b)", "relative_intensity": 19, "raman_active": false, "kinetic_energy": "S 93%", "motion": "stretches Dy–S"}, {"frequency_cm-1": 199, "symmetry": "Ag", "relative_intensity": null, "raman_active": true, "kinetic_energy": "S 48%, Cl 45%", "motion": "stretches Dy–Cl and Dy–S"}, {"frequency_cm-1": 200, "symmetry": "Ag", "relative_intensity": null, "raman_active": true, "kinetic_energy": "S 78%, Cl 21%", "motion": "stretches Dy–S"}, {"frequency_cm-1": 207, "symmetry": "Bu (⊥ b)", "relative_intensity": 65, "raman_active": false, "kinetic_energy": "Cl 63%, Dy 21%, S 16%", "motion": "stretches Dy–Cl"}, {"frequency_cm-1": 208, "symmetry": "Bg", "relative_intensity": null, "raman_active": true, "kinetic_energy": "S 62%, Cl 33%"}, {"frequency_cm-1": 222, "symmetry": "Au (∥ b)", "relative_intensity": 93, "raman_active": false, "kinetic_energy": "S 73%, Dy 15%", "motion": "stretches Dy–S"}, {"frequency_cm-1": 235, "symmetry": "Au (∥ b)", "relative_intensity": 13, "raman_active": false, "kinetic_energy": "S 60%, Cl 34%", "motion": "stretches Dy–S and Dy–Cl"}, {"frequency_cm-1": 238, "symmetry": "Bu (⊥ b)", "relative_intensity": 100, "raman_active": false, "kinetic_energy": "S 85%", "motion": "stretches Dy–S"}, {"frequency_cm-1": 249, "symmetry": "Ag", "relative_intensity": null, "raman_active": true, "kinetic_energy": "S 50%, Cl 46%", "motion": "stretches Dy–Cl and Dy–S"}, {"frequency_cm-1": 253, "symmetry": "Bg", "relative_intensity": null, "raman_active": true, "kinetic_energy": "Cl 73%, S 24%", "motion": "stretches Dy–Cl"}, {"frequency_cm-1": 278, "symmetry": "Bu (⊥ b)", "relative_intensity": 5, "raman_active": false, "kinetic_energy": "S 71%, Cl 27%", "motion": "stretches Dy–S"}, {"frequency_cm-1": 290, "symmetry": "Bg", "relative_intensity": null, "raman_active": true, "kinetic_energy": "S 92%", "motion": "stretches Dy–S"}, {"frequency_cm-1": 303, "symmetry": "Ag", "relative_intensity": null, "raman_active": true, "kinetic_energy": "S 96%", "motion": "stretches Dy–S"}, {"frequency_cm-1": 337, "symmetry": "Au (∥ b)", "relative_intensity": 10, "raman_active": false, "kinetic_energy": "S 97%", "motion": "stretches Dy–S"}, {"frequency_cm-1": 338, "symmetry": "Bg", "relative_intensity": null, "raman_active": true, "kinetic_energy": "S 97%", "motion": "stretches Dy–S"}]}, "structure": {"cell": {"a": 6.625, "b": 6.656, "c": 6.798, "beta": 100.98}, "sites": [["Dy", "4e", 0.1887, 0.0445, 0.2937], ["S", "4e", 0.0637, 0.7426, 0.5121], ["Cl", "4e", 0.4376, 0.167, 0.6607]], "relaxed_in": "r²SCAN", "starting_structure": "a calculated one from the Materials Project"}, "ground_state": {"method": "r²SCAN", "program": "our DFT code", "energy_above_hull_meV_per_atom": 0, "magnetic_order_without_4f_moments": "none"}, "notes_on_the_results": {"notes": ["The second strongest line, at 222 cm⁻¹, is 93% as strong as the strongest, so a small error could make them change places.", "The Born charges, as means over directions and each element's atoms, are 3.72 for Dy, −2.30 for S and −1.42 for Cl. A line's dipole needn't follow from the mean Born charges, since their principal values run from −3.07 to −1.43 for S and from −2.23 to −0.59 for Cl.", "The remaining notes are on the crystal's structure and ground state.", "Only estimates put some other structures of this formula higher, so one may still be lower. They rest on stored DFT results in our DFT code's r²SCAN+rVV10 and VASP's r²SCAN, shifted by a fit to the scale of our DFT code's r²SCAN. Only the shift depends on structures that a learned potential relaxed."]}, "run_times": {"this_property": ["Our DFT code, r²SCAN DFPT Γ-point phonons, permittivity and Born charges with their ground state (12 atoms, 36 k-points, 160-point k-mesh for the field's response in a reduced basis, 224-point k-mesh for the sum of the electric susceptibility): 15 min on 4 vCPUs (Intel Xeon Platinum 8259CL)."]}}